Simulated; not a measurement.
{"formula": "LaZrSbO6", "space_group": "P312", "property": "lattice thermal conductivity", "of": {"temperature_K": 600}, "method": {"name": "the phonons' Boltzmann equation with three-phonon, four-phonon and isotope scattering, and wave-like tunnelling between branches, on forces from r²SCAN", "program": "The DFT code, phono3py 4.13 and FourPhonon 1.3, with our own scripts for the force constants", "known_error": "In our test of r²SCAN near 300 K on 44 crystals that are bonded in three dimensions, it lay typically 13% above single crystals' measured values and 50% above polycrystals', and one in ten was off by a factor of 2."}, "notes": ["The crystal is taken as perfectly ordered, and any mixing of its elements on one kind of site, as in a solid solution, would usually lower the conductivity, and greatly if their masses differ widely.", "The conductivity is a mean over directions, for the perfect lattice as it is at 0 K, whether or not that survives to this temperature.", "The force constants were fitted to the forces in 158 randomly displaced supercells, with Born charges found by perturbation theory with r²SCAN.", "The strongest bonds set the cubic forces' share, which says little of a loosely held atom.", "The carriers' medians are weighted by the heat that each mode carries, and that of the free path needn't be the product of the other two. These medians follow whichever modes still carry the heat, so more scattering can raise them.", "Branches are counted from the lowest at each wavevector.", "The phonons' mesh has 1,331 wavevectors, and a listed mode's share of the heat is that of all its equivalent wavevectors together. The modes nearest Γ also stand for the longer waves that the mesh misses, so their shares, and those of the lowest frequencies, depend on the mesh.", "Tunnelling between branches is in the conductivity, and is left out of the shares of the heat and of the medians.", "Wavevectors q are in the reciprocal axes of the conventional cell.", "The values leave out spin–orbit coupling.", "The remaining notes are on the crystal's structure and ground state.", "The gap in r²SCAN is typically 20 to 30% too narrow, by our tests."], "structure": {"cell": {"a": 5.419, "c": 5.141}, "sites": [["La", "1a", 0, 0, 0], ["Zr", "1d", "1/3", "2/3", 0.5], ["Sb", "1f", "2/3", "1/3", 0.5], ["O", "6l", 0.3749, 0.0154, 0.2846]], "relaxed_in": "r²SCAN", "starting_structure": "a calculated one, made by putting other elements into a structure from the Materials Project or the Crystallography Open Database and relaxing it with the learned potential PET-OMat"}, "values": {"conductivity_W_per_m_K": 2.7, "conductivity_by_axis_W_per_m_K": {"a": 3.0, "b": 3.0, "c": 2.3}, "isotopically_pure_conductivity_W_per_m_K": 2.7, "conductivity_in_100_nm_grains_W_per_m_K": 2.3, "conductivity_by_axis_within_one_100_nm_grain_W_per_m_K": {"a": 2.5, "b": 2.5, "c": 2.0}, "frequency_below_which_heat_is_carried_in_100_nm_grains_cm-1": {"50%": 69, "90%": 269}, "percent_of_heat_by_the_lowest_three_branches_in_100_nm_grains": 73, "lattice_thermal_diffusivity_mm2_per_s": 1.0, "isochoric_heat_capacity_MJ_per_m3_K": 2.65, "heat_carriers": {"median_free_path_nm": 9.5, "median_speed_km_per_s": 2.6, "median_lifetime_ps": 3.6, "percent_of_heat_capacity_that_carries_half_the_heat": 1.5}, "frequency_below_which_heat_is_carried_cm-1": {"50%": 62, "90%": 248}, "percent_of_heat_by_frequency_cm-1": {"0 to 50": 34, "50 to 100": 43, "100 to 150": 7, "150 to 200": 5, "200 to 250": 2, "250 to 300": 4, "300 to 350": 1, "over 350": 4}, "percent_of_heat_by_branch": {"1": 28, "2": 26, "3": 23, "4": 3, "5": 1, "6": 2, "7 to 27": 17}, "modes_that_carry_the_most_heat": [{"branch": 3, "at": "q = (1/11, 0, 0)", "equivalent_wavevectors": 6, "frequency_cm-1": 43, "speed_km_per_s": 6.5, "lifetime_ps": 14, "percent_of_heat": 6.8}, {"branch": 3, "at": "q = (1/11, 0, 1/11)", "equivalent_wavevectors": 12, "frequency_cm-1": 52, "speed_km_per_s": 5.9, "lifetime_ps": 5.9, "percent_of_heat": 3.8}, {"branch": 1, "at": "q = (1/11, 0, 1/11)", "equivalent_wavevectors": 12, "frequency_cm-1": 24, "speed_km_per_s": 3.2, "lifetime_ps": 20, "percent_of_heat": 3.8}, {"branch": 2, "at": "q = (1/11, 0, 1/11)", "equivalent_wavevectors": 12, "frequency_cm-1": 27, "speed_km_per_s": 3.2, "lifetime_ps": 13, "percent_of_heat": 2.6}, {"branch": 1, "at": "q = (1/11, 0, 0)", "equivalent_wavevectors": 6, "frequency_cm-1": 17, "speed_km_per_s": 2.5, "lifetime_ps": 30, "percent_of_heat": 2.0}, {"branch": 2, "at": "q = (1/11, 0, 0)", "equivalent_wavevectors": 6, "frequency_cm-1": 24, "speed_km_per_s": 3.6, "lifetime_ps": 13, "percent_of_heat": 1.9}, {"branch": 3, "at": "q = (0, 0, 1/11)", "equivalent_wavevectors": 2, "frequency_cm-1": 30, "speed_km_per_s": 5.0, "lifetime_ps": 21, "percent_of_heat": 1.9}, {"branch": 3, "at": "q = (1/11, 1/11, 0)", "equivalent_wavevectors": 6, "frequency_cm-1": 73, "speed_km_per_s": 6.1, "lifetime_ps": 4.8, "percent_of_heat": 1.4}], "heat_capacity_weighted_anharmonic_linewidth_percent_of_frequency": 3.4, "cubic_forces_at_classical_thermal_displacements_percent_of_harmonic": 20, "four_phonon_percent_of_heat_carrying_phonons_scattering": 9, "tunnelling_percent_of_conductivity": 13}, "ground_state": {"method": "r²SCAN", "program": "dft", "energy_above_hull_meV_per_atom": 50, "magnetic_order": "none"}, "notes_on_the_results": {"notes": ["The conductivity would be 9% higher without four-phonon scattering, and unchanged in the relaxation-time approximation.", "Our own correction for the longest sound waves, which phono3py's mesh samples poorly, gives 9% of the conductivity.", "The grains' walls are taken to scatter every phonon. The conductivity in grains includes 0.37 W/(m K) of tunnelling, which was calculated again with the walls' scattering added to the modes' widths. The values by axis within one grain include tunnelling.", "Tunnelling isn't calculated again for the mean values without four-phonon scattering and with one isotope of each element, but is held at 0.37 W/(m K).", "By the fitted force constants, the lowest optical mode at Γ is 96 cm⁻¹, moving the atoms mostly along c, with 33% of its kinetic energy on Sb, 25% on O, 24% on La and 17% on Zr; and the lowest mode of the waves that double the cell, at L, is 24 cm⁻¹, moving the atoms mostly perpendicular to c, with 58% of its kinetic energy on La, 19% on Zr, 12% on O and 11% on Sb. Under 40 cm⁻¹ the fit can be off by tens of cm⁻¹, and can hide a weak instability. A mode can be low because its atoms are heavy, so these shares needn't show which atom is held most loosely.", "A separate calculation of its harmonic spectrum, by frozen waves, found no imaginary mode at its own wavevectors."]}, "run_times": {"this_property": ["Drawing of randomly displaced supercells: 1 s on 4 vCPUs (AMD EPYC).", "r²SCAN single point, 148 runs: from 12 s (27 atoms, 12 k-points) to 39 s (45 atoms, 2×2×2 k-mesh) on 4 vCPUs, summing to 56 min.", "r²SCAN single point, 14 runs (45 atoms, 12 k-points): 9 to 18 s each on 16 vCPUs (Intel Xeon), summing to 3.0 min.", "r²SCAN DFPT permittivity and Born charges with their ground state (9 atoms, 81 k-points, further k-points of its own for the field's response): 29 s on 4 vCPUs (Intel Xeon).", "phono3py and FourPhonon, phonon Boltzmann transport with three-phonon scattering and randomly sampled four-phonon processes, after a fit of force constants to given forces (9 atoms, 1,331 three-phonon q-points): 4.8 min on 16 vCPUs (AMD EPYC).", "Together these used 5.9 vCPU-hours."]}}